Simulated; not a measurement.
{"formula": "Hf2VGe2", "space_group": "P4/mbm", "property": "magnetic ground state among collinear orders", "method": {"name": "r²SCAN", "program": "dft", "known_error": "On metals of V to Ni other than oxides and halides in our tests, it told rightly whether a magnet has a net moment or is an antiferromagnet in 82 of 96, made strong magnets' net moments 14% too large on average, and gave moments to 13 of 22 that have no magnetic order. Its competing phases and elements may have used any of our builds. Put on one zero, their energies agreed within 0.13 meV per atom in nine of ten, but about one magnetic run in fifty ended in another state."}, "notes": ["The moments are spins alone, and a site's is that within a sphere whose radius is about 0.4 of its atom's shortest bond.", "The values with spin–orbit coupling rest on a further run, with no atom moved and the spins started along c. All the others leave it out.", "Plain r²SCAN's moments in the antiferromagnetic metals that we tested were about right where the measured ones are large, but 1 to 2 μB too high where those are about 2 μB or less. Plain r²SCAN also gives moments, small or large, to many metals that have no magnetic order."], "caution": "Some of these results are doubtful; see the notes after them.", "values": {"magnetic_order": "antiferromagnetic", "kind_of_order_is_decided_in_this_method": true, "net_moment_μB_per_formula_unit": 0.0, "site_moments_μB": {"V": [1.31, -1.31]}, "with_spin_orbit": {"sizes_of_spin_moments_μB": {"V": 1.33}}, "without_it_on_the_same_k_points": {"sizes_of_spin_moments_μB": {"V": 1.32}}, "list_of_orders": [{"order": "the ground state's order (spins opposed in all of the V–V pairs at 3.78 Å, half at 4.78 Å and all at 6.77 Å)", "energy_meV_per_magnetic_atom": -39}, {"order": "spins opposed in all of the V–V pairs at 3.78 Å, all at 4.78 Å and none at 6.77 Å", "energy_meV_per_magnetic_atom": -34}, {"order": "spins opposed in all of the V–V pairs at 3.78 Å, half at 4.78 Å and half at 6.77 Å", "energy_meV_per_magnetic_atom": -20}, {"order": "spins opposed in none of the V–V pairs at 3.78 Å, half at 4.78 Å and half at 6.77 Å", "energy_meV_per_magnetic_atom": -18.7}, {"order": "parallel spins", "energy_meV_per_magnetic_atom": 0}]}, "structure": {"cell": {"a": 6.745, "c": 3.808}, "sites": [["Hf", "4g", 0.1717, 0.6717, 0], ["V", "2b", 0, 0, 0.5], ["Ge", "4h", 0.3661, 0.8661, 0.5]], "relaxed_in": "r²SCAN", "starting_structure": "a calculated one from the Alexandria database"}, "ground_state": {"method": "r²SCAN", "program": "dft", "energy_above_hull_meV_per_atom": 47}, "notes_on_the_results": {"notes": ["By their coarse meshes of k-points, the list's energies can be several meV off.", "Spins are opposed in all of the V–V pairs at 3.81 Å and in half at 4.77 Å. The spins form alternating (111) layers, 3.0 Å apart.", "This is the lowest state found from nine collinear starts. The list's distances and energies, per V, are from rougher runs with fewer k-points, on the structure relaxed from parallel spins. With the two compared states relaxed and with the full k-points, this state lies 42 meV per V below parallel spins. The list leaves out further states, from −18.6 up."]}}